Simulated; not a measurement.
{"material": "HfO2, as a (001) film at -3% biaxial strain", "series": ["Fluorite oxides, in a cell of 32 formula units, as a (001) film at -3% strain: the host changes", "HfO2, in a cell of 32 formula units, as a (001) film: the strain changes", "HfO2, in a cell of 32 formula units, as a film at -3% strain: the film's plane changes"], "method": "Plane-wave PAW DFT in our DFT code, with static nuclei, in a neutral periodic cell of 32 formula units, Hf32O64. Structures were searched with the learned potential PET-MAD, which also proposed the steps, and relaxed on r²SCAN+rVV10's forces at the k-point (¼, ¼, ¼). Values in r²SCAN, PBEsol and LDA are each relaxed again in that functional, on its own lattice, and HSE06's are single points on the r²SCAN+rVV10 structures. Energies, gaps and charges are taken on four k-points that include Γ, after a search for lower electronic states, which also tries spin in the main method, and in the others if the gap is narrow. A gap is between the last filled and the first empty level there, a defect's included. The smooth cutoff is centred at 570 eV, or 510 eV in HSE06. The film is a bulk cell with no surfaces, whose plane is held at this strain from the same composition's stress-free polar phase (positive is tensile). It can stretch and shear out of that plane. The polar phase's long axis is a, its polar and spacer layers alternate along b, and its polar axis is c. Space groups are those of the pure oxides. Each phase was tested for a plateau by relaxing its atoms further, towards 0.001 eV/Å, and then its cell if they moved, and any fall of over 0.5 meV per formula unit was kept. The RPA (with screening to 400 eV) and G₀W₀ are single points on r²SCAN's orbitals, with the r²SCAN+rVV10 structures folded back to their small cells (4×4×4 k-points for 12 atoms). Coordinations are Hoppe's effective ones, with their weighted bond lengths. Each rival phase is clamped to the same plane, in the lowest of the orientations that fit it best. The polar phase has the film's named orientation, and is listed again in its own lowest one, which is the fair match for its rivals. Lattices are in the first one's axes. The other methods keep the main one's orientations, which needn't be their lowest, as the functionals differ in how far they favour a denser one. A phase that wasn't found may last in an orientation that fits less well. Two cells' levels are lined up by the mean electrostatic potential at their O atoms. There is no vibrational, surface or interface energy.", "known_errors": ["The checks against measurements give mean differences, for r²SCAN+rVV10 unless another method is named. Our marks were set beforehand. A value's is in brackets, and changes between compositions or stresses have to be within 50% of their size, with 80% going the right way.", "The polar phase's lattice constants, against measured ones of HfO2 with Ce, Y or Zr and of ZrO2: 0.6% off on 16 values (mark 1%). This met our marks.", "The HSE06 gap, against a film of Hf0.5Zr0.5O2: 6% too high on 1 value (mark 10%). This met our marks.", "The tetragonal phase's energy over the monoclinic's at 0 K, against the heats of that change in hot HfO2 and ZrO2: 28% too high on 2 values (mark 30%); the change is 98% off. This missed our marks.", "Whether the dopants with which one lab found a high remanent polarisation (Y, La, Sr, Ba, Nd, Sm and Er) favour polar over monoclinic HfO2, at 6.25%, more than those with a low one (Al, Ga, In, Mg, Co and Ni): 42 of 42 pairs go the right way. This met our marks. The order within either group wasn't tested.", "Which way HfO2's phases move with more Y, Sr, Ba, Mg or Ce, against experiment: 5 of 6 go the right way. This met our marks. The wrong one is Mg's.", "Other dopants weren't checked, nor the effects of vacancies or strain.", "VASP's r²SCAN+rVV10 differs by 6% on 23 energies (of 36 meV per formula unit on average).", "In undoped crystals, on 33 energies (of 47 meV per formula unit on average), the differences from the RPA are 6% for r²SCAN+rVV10, 33% for r²SCAN, 13% for PBEsol, 35% for LDA and 50% for HSE06.", "A doped cell's stress-free phases are searched twice, the second time harder. So a lower form may remain.", "Another quasi-random arrangement of the dopants changed 84 energies between phases by 24% on average, and 28 meV per formula unit at most."], "energy_over_the_polar_phase_meV_per_formula_unit": {"monoclinic (P2₁/c)": {"r²SCAN+rVV10": -38.3, "r²SCAN": -55.1, "PBEsol": -53.2, "LDA": -41.9, "HSE06": -58.9, "RPA@r²SCAN": -33.9, "methods_agree_on_the_sign": "yes"}, "antipolar orthorhombic (Pbca)": {"r²SCAN+rVV10": -99.4, "r²SCAN": -92.9, "PBEsol": -92.4, "LDA": -98.2, "HSE06": -103.6, "methods_agree_on_the_sign": "yes"}, "tetragonal (P4₂/nmc)": {"r²SCAN+rVV10": 45.9, "r²SCAN": 47.5, "PBEsol": 41.0, "LDA": 32.7, "HSE06": 32.7, "RPA@r²SCAN": 39.3, "methods_agree_on_the_sign": "yes"}, "non-polar orthorhombic (Pbcn)": {"r²SCAN+rVV10": -5.7, "r²SCAN": -50.9, "PBEsol": -5.6, "LDA": 53.5, "HSE06": -83.7, "RPA@r²SCAN": -6.0, "methods_agree_on_the_sign": "no"}, "best-oriented polar": {"r²SCAN+rVV10": -67.8, "r²SCAN": -65.5, "PBEsol": -64.3, "LDA": -67.6, "HSE06": -77.4, "RPA@r²SCAN": -68.5, "methods_agree_on_the_sign": "yes"}}, "lowest_of_these": {"r²SCAN+rVV10": "antipolar", "r²SCAN": "antipolar", "PBEsol": "antipolar", "LDA": "antipolar", "HSE06": "antipolar"}, "changes": {"from": "HfO2, as a (001) film at 0% biaxial strain", "the monoclinic (P2₁/c) phase's energy over that of the polar phase in the film's named orientation, in meV per formula unit": {"r²SCAN+rVV10": 0.6, "r²SCAN": -1.7, "PBEsol": 1.4, "LDA": 2.8, "HSE06": -0.8, "RPA@r²SCAN": 4.1, "methods_agree_on_the_sign": "too close to tell"}, "the antipolar orthorhombic (Pbca) phase's energy over that of the polar phase in the film's named orientation, in meV per formula unit": {"r²SCAN+rVV10": -80.8, "r²SCAN": -78.5, "PBEsol": -76.7, "LDA": -80.3, "HSE06": -92.6, "methods_agree_on_the_sign": "yes"}, "the tetragonal (P4₂/nmc) phase's energy over that of the polar phase in the film's named orientation, in meV per formula unit": {"r²SCAN+rVV10": -39.9, "r²SCAN": -38.4, "PBEsol": -39.2, "LDA": -44.1, "HSE06": -48.5, "RPA@r²SCAN": -43.7, "methods_agree_on_the_sign": "yes"}, "the non-polar orthorhombic (Pbcn) phase's energy over that of the polar phase in the film's named orientation, in meV per formula unit": {"r²SCAN+rVV10": -88.7, "r²SCAN": -90.3, "PBEsol": -83.8, "LDA": -82.8, "HSE06": -91.1, "RPA@r²SCAN": -85.6, "methods_agree_on_the_sign": "yes"}, "the best-oriented polar phase's energy over that of the polar phase in the film's named orientation, in meV per formula unit": {"r²SCAN+rVV10": -67.8, "r²SCAN": -65.5, "PBEsol": -64.3, "LDA": -67.6, "HSE06": -77.4, "RPA@r²SCAN": -68.5, "methods_agree_on_the_sign": "yes"}, "the polar phase's gap, in eV": {"r²SCAN+rVV10": -0.08, "r²SCAN": -0.07, "PBEsol": -0.1, "LDA": -0.13, "HSE06": -0.08, "G₀W₀@r²SCAN": 0.02, "methods_agree_on_the_sign": "too close to tell"}, "the polar phase's last filled and first empty levels, in eV": {"HSE06": [0.12, 0.03]}}, "phases": {"polar orthorhombic (Pca2₁)": {"search": "PET-MAD relaxed 1 start, of which 1 kept this phase, and r²SCAN+rVV10 refined 1.", "r²SCAN+rVV10": {"a_b_c_A": [5.074, 4.868, 5.147], "volume_per_cation_site_A3": 31.78, "by_element": {"Hf": {"coordination": 6.8, "bond_A": 2.107, "bader_charge_e": 2.72}, "O": {"coordination": 3.4, "bond_A": 2.104, "bader_charge_e": -1.36}}, "mean_anion_shifts_from_fluorite_A": {"tetragonal_along_a": 0.336, "polar_along_c": 0.308, "antipolar_along_c": 0.31}, "mean_stress_in_the_plane_GPa": -16.5}, "r²SCAN": {"a_b_c_A": [5.089, 4.879, 5.161]}, "PBEsol": {"a_b_c_A": [5.071, 4.867, 5.149]}, "LDA": {"a_b_c_A": [5.027, 4.828, 5.109]}, "gap_eV": {"r²SCAN+rVV10": 4.89, "r²SCAN": 4.91, "PBEsol": 4.28, "LDA": 4.24, "HSE06": 6.06, "G₀W₀@r²SCAN": 6.49}}, "monoclinic (P2₁/c)": {"search": "PET-MAD relaxed 4 starts, of which 4 kept this phase, and r²SCAN+rVV10 refined 4.", "r²SCAN+rVV10": {"a_b_c_A": [5.074, 4.868, 5.377], "angles_deg": [97.7, 90.0, 90.0], "volume_per_cation_site_A3": 32.9, "by_element": {"Hf": {"coordination": 6.6, "bond_A": 2.099, "bader_charge_e": 2.71}, "O": {"coordination": 3.4, "bond_A": 2.099, "bader_charge_e": -1.35}}, "mean_stress_in_the_plane_GPa": -15.1}, "r²SCAN": {"a_b_c_A": [5.089, 4.879, 5.412], "angles_deg": [97.9, 90.0, 90.0]}, "PBEsol": {"a_b_c_A": [5.071, 4.867, 5.392], "angles_deg": [98.1, 90.0, 90.0]}, "LDA": {"a_b_c_A": [5.027, 4.828, 5.337], "angles_deg": [98.1, 90.0, 90.0]}, "gap_eV": {"r²SCAN+rVV10": 4.61, "r²SCAN": 4.58, "PBEsol": 3.93, "LDA": 3.89, "HSE06": 5.73}, "last_filled_and_first_empty_levels'_shifts_from_the_polar_phase_eV": {"HSE06": [-0.12, -0.45]}}, "antipolar orthorhombic (Pbca)": {"search": "PET-MAD relaxed 1 start, of which 1 kept this phase, and r²SCAN+rVV10 refined 1.", "r²SCAN+rVV10": {"a_b_c_A": [5.074, 4.868, 5.261], "volume_per_cation_site_A3": 32.49, "by_element": {"Hf": {"coordination": 6.8, "bond_A": 2.128, "bader_charge_e": 2.73}, "O": {"coordination": 3.4, "bond_A": 2.125, "bader_charge_e": -1.36}}, "mean_stress_in_the_plane_GPa": -3.7}, "r²SCAN": {"a_b_c_A": [5.089, 4.879, 5.272]}, "PBEsol": {"a_b_c_A": [5.071, 4.867, 5.26]}, "LDA": {"a_b_c_A": [5.027, 4.828, 5.219]}, "gap_eV": {"r²SCAN+rVV10": 4.92, "r²SCAN": 4.92, "PBEsol": 4.3, "LDA": 4.27, "HSE06": 6.08}, "last_filled_and_first_empty_levels'_shifts_from_the_polar_phase_eV": {"HSE06": [-0.27, -0.25]}}, "tetragonal (P4₂/nmc)": {"search": "PET-MAD relaxed 1 start, of which 1 kept this phase, and r²SCAN+rVV10 refined 1.", "r²SCAN+rVV10": {"a_b_c_A": [5.074, 4.868, 5.224], "volume_per_cation_site_A3": 32.26, "by_element": {"Hf": {"coordination": 6.5, "bond_A": 2.12, "bader_charge_e": 2.73}, "O": {"coordination": 3.3, "bond_A": 2.12, "bader_charge_e": -1.37}}, "mean_stress_in_the_plane_GPa": -9.7}, "r²SCAN": {"a_b_c_A": [5.089, 4.879, 5.248]}, "PBEsol": {"a_b_c_A": [5.071, 4.867, 5.215]}, "LDA": {"a_b_c_A": [5.027, 4.828, 5.149]}, "gap_eV": {"r²SCAN+rVV10": 5.07, "r²SCAN": 5.11, "PBEsol": 4.42, "LDA": 4.34, "HSE06": 6.23}, "last_filled_and_first_empty_levels'_shifts_from_the_polar_phase_eV": {"HSE06": [-0.12, 0.05]}}, "non-polar orthorhombic (Pbcn)": {"search": "PET-MAD relaxed 1 start, of which 1 kept this phase, and r²SCAN+rVV10 refined 1.", "r²SCAN+rVV10": {"a_b_c_A": [5.074, 4.868, 5.793], "volume_per_cation_site_A3": 35.77, "by_element": {"Hf": {"coordination": 5.8, "bond_A": 2.068, "bader_charge_e": 2.73}, "O": {"coordination": 2.9, "bond_A": 2.068, "bader_charge_e": -1.37}}, "mean_stress_in_the_plane_GPa": -6.3}, "r²SCAN": {"a_b_c_A": [5.089, 4.879, 5.816]}, "PBEsol": {"a_b_c_A": [5.071, 4.867, 5.8]}, "LDA": {"a_b_c_A": [5.027, 4.828, 5.743]}, "gap_eV": {"r²SCAN+rVV10": 5.46, "r²SCAN": 5.42, "PBEsol": 4.81, "LDA": 4.84, "HSE06": 6.61}, "last_filled_and_first_empty_levels'_shifts_from_the_polar_phase_eV": {"HSE06": [-0.49, 0.06]}}, "best-oriented polar": {"search": "PET-MAD relaxed 2 starts, of which 2 kept this phase, and r²SCAN+rVV10 refined 1.", "r²SCAN+rVV10": {"a_b_c_A": [5.074, 4.868, 5.284], "volume_per_cation_site_A3": 32.63, "by_element": {"Hf": {"coordination": 6.8, "bond_A": 2.123, "bader_charge_e": 2.73}, "O": {"coordination": 3.4, "bond_A": 2.122, "bader_charge_e": -1.36}}, "mean_stress_in_the_plane_GPa": -5.0}, "r²SCAN": {"a_b_c_A": [5.089, 4.879, 5.3]}, "PBEsol": {"a_b_c_A": [5.071, 4.867, 5.282]}, "LDA": {"a_b_c_A": [5.027, 4.828, 5.237]}, "gap_eV": {"r²SCAN+rVV10": 4.88, "r²SCAN": 4.9, "PBEsol": 4.27, "LDA": 4.23, "HSE06": 6.04}, "last_filled_and_first_empty_levels'_shifts_from_the_polar_phase_eV": {"HSE06": [-0.11, -0.12]}}}, "r²SCAN+rVV10_structure_of_the_polar_phase": {"cell_A": [[10.148, 0.0, 0.0], [0.0, 9.736, 0.0], [0.0, -0.002, 10.294]], "fractional_positions": {"Hf": "0.0170 0.0103 0.0000; 0.0170 0.0103 0.5000; 0.9830 0.2397 0.2500; 0.9830 0.2397 0.7500; 0.0170 0.5103 0.0000; 0.0170 0.5103 0.5000; 0.9830 0.7397 0.2500; 0.9830 0.7397 0.7500; 0.2330 0.0102 0.2500; 0.2330 0.0102 0.7500; 0.2670 0.2398 0.0000; 0.2670 0.2398 0.5000; 0.2330 0.5102 0.2500; 0.2330 0.5102 0.7500; 0.2670 0.7398 0.0000; 0.2670 0.7398 0.5000; 0.5170 0.0103 0.0000; 0.5170 0.0103 0.5000; 0.4830 0.2397 0.2500; 0.4830 0.2397 0.7500; 0.5170 0.5103 0.0000; 0.5170 0.5103 0.5000; 0.4830 0.7397 0.2500; 0.4830 0.7397 0.7500; 0.7330 0.0102 0.2500; 0.7330 0.0102 0.7500; 0.7670 0.2398 0.0000; 0.7670 0.2398 0.5000; 0.7330 0.5102 0.2500; 0.7330 0.5102 0.7500; 0.7670 0.7398 0.0000; 0.7670 0.7398 0.5000", "O": "0.1290 0.1492 0.1248; 0.1210 0.1491 0.3748; 0.1290 0.1492 0.6248; 0.1210 0.1491 0.8748; 0.0627 0.4146 0.1850; 0.1872 0.4146 0.4351; 0.0627 0.4146 0.6850; 0.1872 0.4146 0.9351; 0.1290 0.6492 0.1248; 0.1210 0.6491 0.3748; 0.1290 0.6492 0.6248; 0.1210 0.6491 0.8748; 0.0627 0.9146 0.1850; 0.1872 0.9146 0.4351; 0.0627 0.9146 0.6850; 0.1872 0.9146 0.9351; 0.3790 0.1008 0.1248; 0.3710 0.1008 0.3748; 0.3790 0.1008 0.6248; 0.3710 0.1008 0.8748; 0.3128 0.3354 0.1852; 0.4372 0.3354 0.4351; 0.3128 0.3354 0.6852; 0.4372 0.3354 0.9351; 0.3790 0.6008 0.1248; 0.3710 0.6008 0.3748; 0.3790 0.6008 0.6248; 0.3710 0.6008 0.8748; 0.3128 0.8354 0.1852; 0.4372 0.8354 0.4351; 0.3128 0.8354 0.6852; 0.4372 0.8354 0.9351; 0.6290 0.1492 0.1248; 0.6210 0.1492 0.3748; 0.6290 0.1492 0.6248; 0.6210 0.1491 0.8748; 0.5627 0.4146 0.1850; 0.6872 0.4146 0.4351; 0.5627 0.4146 0.6850; 0.6872 0.4146 0.9351; 0.6290 0.6492 0.1248; 0.6210 0.6491 0.3748; 0.6290 0.6492 0.6248; 0.6210 0.6491 0.8748; 0.5627 0.9146 0.1850; 0.6872 0.9146 0.4351; 0.5627 0.9146 0.6850; 0.6872 0.9146 0.9351; 0.8790 0.1008 0.1248; 0.8710 0.1008 0.3748; 0.8790 0.1008 0.6248; 0.8710 0.1008 0.8748; 0.8128 0.3354 0.1852; 0.9372 0.3354 0.4351; 0.8128 0.3354 0.6852; 0.9372 0.3354 0.9351; 0.8790 0.6008 0.1248; 0.8710 0.6008 0.3748; 0.8790 0.6008 0.6248; 0.8710 0.6008 0.8748; 0.8128 0.8354 0.1852; 0.9372 0.8354 0.4351; 0.8128 0.8354 0.6852; 0.9372 0.8354 0.9351"}}, "run_times": ["one phase's search with PET-MAD, and its r²SCAN+rVV10 relaxations in our DFT code, 5 runs (96 atoms): 79 to 106 s each on 4 vCPUs (AMD EPYC).", "tighter r²SCAN+rVV10 relaxations of the phases in our DFT code, 7 runs (96 atoms): 50 to 123 s each on 8 vCPUs (AMD EPYC, Intel Xeon).", "one phase's r²SCAN+rVV10 relaxations in our DFT code as a clamped film, with starts and steps from PET-MAD, 6 runs (96 atoms): 90 to 366 s each on 4 vCPUs (AMD EPYC).", "r²SCAN+rVV10 single points in our DFT code, with a search for lower electronic states and Bader charges (96 atoms): 1,465 s on 8 vCPUs (AMD EPYC).", "the phases, bands and saddle relaxed again in r²SCAN, in our DFT code, with steps from PET-MAD (96 atoms): 2,562 s on 4 vCPUs (AMD EPYC).", "tighter r²SCAN relaxations of the phases in our DFT code (96 atoms): 358 s on 8 vCPUs (AMD EPYC).", "r²SCAN single points in our DFT code, with a search for lower electronic states (96 atoms): 681 s on 8 vCPUs (AMD EPYC).", "the phases, bands and saddle relaxed again in PBEsol, in our DFT code, with steps from PET-MAD (96 atoms): 1,556 s on 4 vCPUs (AMD EPYC).", "tighter PBEsol relaxations of the phases in our DFT code (96 atoms): 194 s on 8 vCPUs (AMD EPYC).", "PBEsol single points in our DFT code, with a search for lower electronic states (96 atoms): 187 s on 8 vCPUs (AMD EPYC).", "the phases, bands and saddle relaxed again in LDA, in our DFT code, with steps from PET-MAD (96 atoms): 2,933 s on 4 vCPUs (AMD EPYC).", "tighter LDA relaxations of the phases in our DFT code (96 atoms): 171 s on 8 vCPUs (AMD EPYC).", "LDA single points in our DFT code, with a search for lower electronic states (96 atoms): 140 s on 8 vCPUs (AMD EPYC).", "HSE06 single points in our DFT code, with a search for lower electronic states (96 atoms): 89 s on one H200.", "single point with r²SCAN, then the RPA, in our DFT code (12 atoms): 19 s on one H100.", "single point with r²SCAN, then the RPA, in our DFT code, 7 runs (12 atoms): 16 to 22 s each on one H200.", "single point with r²SCAN, then GW, in our DFT code (12 atoms): 11 s on one H200."]}